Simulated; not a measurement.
{"formula": "TlH2I", "space_group": "Pmmn", "property": "spin–orbit splittings at the band edges", "method": {"name": "r²SCAN with spin–orbit coupling", "program": "dft", "known_error": "In our tests on 11 semiconductors with no atom heavier than tellurium, r²SCAN's split-off energies were typically 5% under the measured ones (in Carrier and Wei, arXiv:cond-mat/0403409), while its gaps are usually too narrow, and its spin splittings have had only one test against measurement (Sakano et al., arXiv:1205.3005)."}, "notes": ["The bands, and so the gap, were made self-consistent with spin–orbit coupling, with no atom moved.", "The crystal has an inversion, which with time reversal keeps every level twofold, so no band's spins are split.", "Coordinates of k are in the reciprocal axes of the conventional cell.", "The remaining notes are on the crystal's structure and ground state.", "Without spin–orbit coupling, the gap in r²SCAN+rVV10 of a halide of Tl or Pb is typically about 10% too narrow.", "With spin–orbit coupling a gap in r²SCAN+rVV10 is usually too narrow, so it needn't be nearer the real one than the gap without."], "structure": {"origin_choice": 2, "cell": {"a": 4.874, "b": 4.888, "c": 8.348}, "sites": [["Tl", "2a", 0.25, 0.25, 0.2181], ["H", "4f", 0.6733, 0.25, 0.5105], ["I", "2a", 0.25, 0.25, 0.8268]], "relaxed_in": "r²SCAN+rVV10", "starting_structure": "a calculated one from the Alexandria database"}, "values": {"r²SCAN_gap_without_the_coupling_eV": 3.28, "r²SCAN_gap_with_the_coupling_eV": 2.77, "valence_top_at": "near k = (0, 0.42, 0.5)", "conduction_bottom_at": "near k = (0.4, 0, 0.5)", "valence_spin_splitting_meV": 0, "valence_spin_splitting_coefficient_α_eV_Å": 0, "conduction_spin_splitting_meV": 0, "conduction_spin_splitting_coefficient_α_eV_Å": 0}, "ground_state": {"method": "r²SCAN+rVV10", "program": "dft", "energy_above_hull_meV_per_atom": 29, "magnetic_order": "none"}, "notes_on_the_results": {"notes": ["Without the coupling, neither edge is a threefold level that lies clear of the other bands, so no split-off energy is given."]}, "run_times": {"this_property": ["r²SCAN single point, 2 runs (8 atoms): 6 s (48 k-points) and 21 s (192 k-points) on 4 vCPUs (Intel Xeon).", "r²SCAN single point with band energies, 4 runs (8 atoms, 48 k-points): from 9 s (bands at 24 k-points) to 18 s (bands at 89 k-points) on 4 vCPUs (Intel Xeon), summing to 48 s.", "r²SCAN+SOC single point with band energies (8 atoms, 48 k-points, with a search for the band edges over many further k-points): 5 s on 16 vCPUs (AMD EPYC).", "Together these used 6.3 vCPU-minutes."]}}